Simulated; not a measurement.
{"formula": "BiZn2O2(PO4)", "space_group": "Pnma", "property": "lattice thermal conductivity", "of": {"temperature_K": 300}, "method": {"name": "the phonons' Boltzmann equation with three-phonon, four-phonon and isotope scattering, and wave-like tunnelling between branches, on forces from r²SCAN", "program": "The DFT code, phono3py 4.13 and FourPhonon 1.3, with our own scripts for the force constants", "known_error": "In our test of r²SCAN near 300 K on 44 crystals that are bonded in three dimensions, it lay typically 13% above single crystals' measured values and 50% above polycrystals', and one in ten was off by a factor of 2."}, "notes": ["The crystal is taken as perfectly ordered, and any mixing of its elements on one kind of site, as in a solid solution, would usually lower the conductivity, and greatly if their masses differ widely.", "The conductivity is a mean over directions, for the perfect lattice as it is at 0 K, whether or not that survives to this temperature.", "The force constants were fitted to the forces in 36 randomly displaced supercells, with Born charges found by perturbation theory with r²SCAN.", "The strongest bonds set the cubic forces' share, which says little of a loosely held atom.", "The carriers' medians are weighted by the heat that each mode carries, and that of the free path needn't be the product of the other two. These medians follow whichever modes still carry the heat, so more scattering can raise them.", "Branches are counted from the lowest at each wavevector.", "The phonons' mesh has 105 wavevectors, and a listed mode's share of the heat is that of all its equivalent wavevectors together. The modes nearest Γ also stand for the longer waves that the mesh misses, so their shares, and those of the lowest frequencies, depend on the mesh.", "Tunnelling between branches is in the conductivity, and is left out of the shares of the heat and of the medians.", "The grains' walls are taken to scatter every phonon.", "An element's sites are numbered in the order in which the structure lists them.", "Wavevectors q are in the reciprocal axes of the conventional cell.", "The vibrations are calculated without spin–orbit coupling, which can shift them with such heavy atoms.", "The remaining notes are on the crystal's structure and ground state.", "With spin–orbit coupling a gap in r²SCAN is usually too narrow, so it needn't be nearer the real one than the gap without."], "caution": "Some of these results are doubtful; see the notes after them.", "structure": {"cell": {"a": 11.909, "b": 5.282, "c": 7.805}, "sites": [["Bi", "4c", 0.0994, 0.25, 0.0137], ["Zn", "4c", 0.3983, 0.25, 0.1938], ["Zn", "4c", 0.4083, 0.25, 0.7996], ["P", "4c", 0.1984, 0.25, 0.4744], ["O", "4c", 0.2449, 0.25, 0.2907], ["O", "4c", 0.293, 0.25, 0.6062], ["O", "8d", 0.0057, 0.5027, 0.8277], ["O", "8d", 0.1259, 0.0067, 0.494]], "relaxed_in": "r²SCAN", "starting_structure": "a calculated one from the Materials Project"}, "values": {"conductivity_W_per_m_K": 2.7, "conductivity_by_axis_W_per_m_K": null, "isotopically_pure_conductivity_W_per_m_K": 2.7, "conductivity_in_100_nm_grains_W_per_m_K": 2.1, "frequency_below_which_heat_is_carried_in_100_nm_grains_cm-1": {"50%": 53, "90%": 364}, "percent_of_heat_by_the_lowest_three_branches_in_100_nm_grains": 42, "lattice_thermal_diffusivity_mm2_per_s": 1.1, "isochoric_heat_capacity_MJ_per_m3_K": 2.49, "heat_carriers": {"median_free_path_nm": 22, "median_speed_km_per_s": 2.4, "median_lifetime_ps": 9.5, "percent_of_heat_capacity_that_carries_half_the_heat": 0.69}, "frequency_below_which_heat_is_carried_cm-1": {"50%": 49, "90%": 243}, "percent_of_heat_by_frequency_cm-1": {"0 to 50": 54, "50 to 100": 23, "100 to 150": 7, "150 to 200": 5, "200 to 250": 2, "250 to 300": 1, "300 to 350": 1, "350 to 400": 2, "400 to 450": 2, "over 450": 4}, "percent_of_heat_by_branch": {"1": 13, "2": 27, "3": 8, "4": 15, "5": 6, "6": 1, "7 to 120": 30}, "modes_that_carry_the_most_heat": [{"branch": 4, "at": "q = (0, 0, 1/5)", "equivalent_wavevectors": 2, "frequency_cm-1": 47, "speed_km_per_s": 5.2, "lifetime_ps": 17, "percent_of_heat": 6.0}, {"branch": 4, "at": "q = (1/3, 0, 0)", "equivalent_wavevectors": 2, "frequency_cm-1": 42, "speed_km_per_s": 4.0, "lifetime_ps": 20, "percent_of_heat": 5.2}, {"branch": 2, "at": "q = (0, 0, 1/5)", "equivalent_wavevectors": 2, "frequency_cm-1": 24, "speed_km_per_s": 2.7, "lifetime_ps": 47, "percent_of_heat": 4.6}, {"branch": 2, "at": "q = (1/3, 0, 1/5)", "equivalent_wavevectors": 4, "frequency_cm-1": 33, "speed_km_per_s": 2.3, "lifetime_ps": 34, "percent_of_heat": 4.5}, {"branch": 2, "at": "q = (1/3, 0, 0)", "equivalent_wavevectors": 2, "frequency_cm-1": 26, "speed_km_per_s": 2.8, "lifetime_ps": 32, "percent_of_heat": 3.9}, {"branch": 2, "at": "q = (0, 1/7, 1/5)", "equivalent_wavevectors": 4, "frequency_cm-1": 40, "speed_km_per_s": 3.0, "lifetime_ps": 18, "percent_of_heat": 3.7}, {"branch": 5, "at": "q = (1/3, 0, 1/5)", "equivalent_wavevectors": 4, "frequency_cm-1": 60, "speed_km_per_s": 3.5, "lifetime_ps": 9.6, "percent_of_heat": 3.0}, {"branch": 2, "at": "q = (1/3, 1/7, 1/5)", "equivalent_wavevectors": 8, "frequency_cm-1": 46, "speed_km_per_s": 2.5, "lifetime_ps": 9.8, "percent_of_heat": 2.6}], "heat_capacity_weighted_anharmonic_linewidth_percent_of_frequency": 3.9, "cubic_forces_at_classical_thermal_displacements_percent_of_harmonic": 14, "four_phonon_percent_of_heat_carrying_phonons_scattering": 15, "tunnelling_percent_of_conductivity": 21}, "ground_state": {"method": "r²SCAN", "program": "dft", "energy_above_hull_meV_per_atom": 11, "magnetic_order": "none"}, "notes_on_the_results": {"notes": ["The values by direction aren't settled, since the mesh of phonons is too coarse for them.", "The conductivity would be 16% higher without four-phonon scattering, and unchanged in the relaxation-time approximation.", "Our own correction for the longest sound waves, which phono3py's mesh samples poorly, gives 15% of the conductivity.", "Tunnelling isn't calculated again for the mean values without four-phonon scattering, with one isotope of each element and in grains, but is held at 0.55 W/(m K).", "By the fitted force constants, the lowest optical mode at Γ is 39 cm⁻¹, moving the atoms mostly along b, with 80% of its kinetic energy on Bi and 13% on Zn; and the lowest mode of the waves that double the cell, at q = (1/2, 0, 0), is 26 cm⁻¹, moving the atoms mostly along b, with 55% of its kinetic energy on Bi, 23% on Zn (12% on Zn2 and 11% on Zn1) and 17% on O. Under 40 cm⁻¹ the fit can be off by tens of cm⁻¹, and can hide a weak instability.", "A separate calculation of its harmonic spectrum, by frozen waves, found no imaginary mode at its own wavevectors.", "The remaining notes are on the crystal's structure and ground state.", "The ground state's band edges weren't searched for again with spin–orbit coupling, so its gap with that may be too wide.", "Without spin–orbit coupling, a wide gap in r²SCAN of an oxide of Bi is typically within about 10% of the measured edge of absorption."]}, "run_times": {"this_property": ["Drawing of randomly displaced supercells: 4 s on 4 vCPUs (AMD EPYC).", "r²SCAN single point, 40 runs: from 14 s (120 atoms, 2 k-points) to 90 s (200 atoms, 6 k-points) on 16 vCPUs (AMD EPYC), summing to 21 min.", "r²SCAN DFPT permittivity and Born charges with their ground state (40 atoms, 24 k-points, further k-points of its own for the field's response): 59 s on 16 vCPUs (AMD EPYC).", "phono3py and FourPhonon, phonon Boltzmann transport with three-phonon scattering and randomly sampled four-phonon processes, after a fit of force constants to given forces (40 atoms, 105 three-phonon q-points): 5.9 min on 16 vCPUs (Intel Xeon).", "Together these used 7.5 vCPU-hours."]}}